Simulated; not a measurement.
{"formula": "MnPd4Pt4", "space_group": "I4/mmm", "property": "relaxed structure and formation energy", "method": {"name": "r²SCAN", "program": "dft", "known_error": "On magnetic metals in our tests, it missed measured formation enthalpies by 0.08 eV per atom and volumes by 2% on average. Its competing phases and elements may have used any of our builds. Put on one zero, their energies agreed within 0.13 meV per atom in nine of ten, but about one magnetic run in fifty ended in another state."}, "notes": ["A learned potential took the relaxation's first steps, and DFT finished it. No distortion of lower symmetry was looked for, except any that an order of spins or orbitals brings, so the crystal may be unstable against one.", "The values with spin–orbit coupling rest on a further run, with no atom moved and the spins started along c. All the others leave it out.", "The hull is built from a list of measured and predicted phases of these elements, in the same method. Most of those were relaxed by a learned potential and then loosely by DFT, which in a few left the potential's cell as it was.", "In our tests the cohesive energies of 22 transition metals missed by 0.4 eV per atom on average, and a compound carries its elements' errors in proportion.", "The states at the Fermi level are averaged over about 0.1 eV.", "The formation energy is relative to antiferromagnetic δ-Mn (lower in r²SCAN than its usual form), fcc Pd (ferromagnetic in r²SCAN, unlike the real metal; the moments lower that metal by about 10 meV per Pd atom) and fcc Pt.", "Our list of phases has no other structure of this formula, so none was compared.", "r²SCAN can give a metal moments that are too large, or that the real one lacks, and can choose the wrong order."], "structure": {"cell": {"a": 8.293, "c": 3.932}, "sites": [["Mn", "2a", 0, 0, 0], ["Pd", "8i", 0.3302, 0, 0], ["Pt", "8h", 0.3358, 0.3358, 0]], "relaxed_in": "r²SCAN", "before_relaxation": {"source": "a calculated one from the Alexandria database", "space_group": "I4/mmm", "cell": {"a": 8.343, "c": 3.961}, "sites": [["Mn", "2a", 0, 0, 0], ["Pd", "8i", 0.3298, 0, 0], ["Pt", "8h", 0.3362, 0.3362, 0]]}}, "values": {"formation_energy_eV_per_atom": -0.223, "energy_above_hull_meV_per_atom": 20, "cohesive_energy_eV_per_atom": 4.93, "band_gap_eV": 0.0, "states_at_fermi_level_per_eV_per_atom": 0.99, "unenhanced_sommerfeld_coefficient_mJ_per_K2_per_mol_of_atoms": 2.34, "density_g_per_cm3": 15.49, "volume_Å3_per_atom": 15.02, "magnetic_order": "ferromagnetic", "kind_of_order_is_decided_in_this_method": true, "net_moment_μB_per_formula_unit": 6.47, "formation_energy_with_spin_orbit_eV_per_atom": -0.216, "band_gap_with_spin_orbit_eV": 0.0, "states_at_fermi_level_with_spin_orbit_per_eV_per_atom": 1.06, "dimensions_of_bonding": 3, "is_polar": false, "nearest_neighbours_Å": {"Pt–Pt": 2.72, "Mn–Pd": 2.74}, "neighbours": {"Mn": "4 Pd at 2.74 Å and 8 Pt at 2.75 Å [cuboctahedron]", "Pd": "1 Mn at 2.74 Å, 6 Pt (4 at 2.76 and 2 at 2.79 Å) and 5 Pd (4 at 2.80 and 1 at 2.82 Å) [cuboctahedron]", "Pt": "4 Pt (2 at 2.72 and 2 at 2.81 Å), 2 Mn at 2.75 Å and 6 Pd (4 at 2.76 and 2 at 2.79 Å) [cuboctahedron]"}, "shortest_distances_of_other_pairs_Å": {"Mn–Mn": 3.93}, "lowest_mixture_of_other_formulas": [{"formula": "MnPd2Pt5", "space_group": "I4/mmm", "share_of_atoms": 0.444, "formation_energy_eV_per_atom": -0.289, "structure_is_by_analogy": true}, {"formula": "Pd", "share_of_atoms": 0.333}, {"formula": "MnPt3", "space_group": "Pm-3m", "share_of_atoms": 0.222, "formation_energy_eV_per_atom": -0.515, "structure_is_from": "the Materials Project"}], "energy_above_that_mixture_meV_per_atom": 20}, "notes_on_the_results": {"notes": ["The relaxed crystal is itself among the listed phases, one from Alexandria."]}, "run_times": {"relaxation_and_ground_state": ["The learned potential PET-OMat, first guess at the structure, which DFT may not use (9 atoms): 10 s on 4 vCPUs (AMD EPYC).", "r²SCAN single point, 5 runs (9 atoms, spin-polarised): from 9 s (81 k-points) to 32 s (648 k-points) on 4 vCPUs (AMD EPYC), summing to 93 s.", "r²SCAN single point, 7 runs (spin-polarised): from 10 s (18 atoms, 160 k-points, light settings) to 2.3 min (36 atoms, 320 k-points) on 16 vCPUs, summing to 4.5 min.", "r²SCAN relaxation, 3 runs (spin-polarised): from 13 s (9 atoms, 320 k-points, 5 steps) to 57 s (18 atoms, 324 k-points, 4 steps) on 16 vCPUs (AMD EPYC), summing to 85 s.", "r²SCAN single point (18 atoms, 324 k-points, spin-polarised): 2.9 min on 32 vCPUs (AMD EPYC).", "r²SCAN relaxation (18 atoms, 324 k-points, spin-polarised, 4 steps): 7.2 min on 32 vCPUs (AMD EPYC).", "r²SCAN single point with band energies (9 atoms, 1,280 k-points, bands at 159 k-points, spin-polarised): 30 s on 16 vCPUs (Intel Xeon).", "r²SCAN single point with density of states (9 atoms, 192 k-points, 1,536-point k-mesh for the density of states, spin-polarised): 14 s on 16 vCPUs (AMD EPYC).", "r²SCAN+SOC single point with density of states (9 atoms, 192 k-points, 1,536-point k-mesh for the density of states): 41 s on 16 vCPUs (AMD EPYC).", "Together these used 7.4 vCPU-hours."]}}